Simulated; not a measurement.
{"guest": "Sc", "face": "Ni(111)", "about": "Sc in place of Ni, from the face inwards. That bears on whether it gathers at the face of a growing film of Ni, or is buried in it.", "method": "Plane-wave PAW DFT in VASP 6.6.1, with its usual datasets at 450 eV. rev-vdW-DF2 made the structures, from the proposals of the learned potential PET-MAD. RPBE, BEEF-vdW and r²SCAN+rVV10 are single points on those, with all lengths scaled to each one's own lattice. The face is an ideal one, in a small cell with no other defect, and energies are electronic unless they say otherwise. The slab is Ni54, 10.1 Å thick with its lowest 18 atoms held, in a cell of 0.48 nm² by 23.6 Å. Its k-mesh is 3×3 for structures and 5×5 for energies, which are extrapolated from a Gaussian smearing of 0.2 eV, and have a dipole correction. The slab is a ferromagnet in every run, and rev-vdW-DF2's nonlocal term has its form for spin. Against rev-vdW-DF2's, lengths are +1.8% in RPBE, +1.2% in BEEF-vdW, -0.6% in r²SCAN+rVV10. The guest is counted from solid Sc, and the atom that it replaces from ferromagnetic solid Ni.", "search": "One Ni atom was replaced in each of 3 of its planes. At each site, PET-MAD relaxed 32 starts up to 1.5 Å off the site, and DFT the lowest one or two that stayed within 2.4 Å of it and left the other atoms on theirs. Any structure in which whole planes of the film had slid was set aside, even if lower, since these values are for the unfaulted film. The guest may be lower between the atoms, on top of the face, or where a neighbour has filled the site, none of which is sought here, and nor is any barrier.", "known_errors": ["Our check against measurements, mostly quoted ones, had only lone atoms in pure metals, with no halogen and only two on a lattice site. It added the interstitials' zero-point energies. For the deepest H's energy against the enthalpy of solution in the bulk, in 14 cases (H), rev-vdW-DF2 was off by a mean 0.11 eV (24% of their mean size), and by 21% in the changes between them, which met our mark. The first figure is 42% in RPBE, 52% in BEEF-vdW and 23% in r²SCAN+rVV10. For the face's state against the deepest, beside the enthalpy of segregation, in 15 cases (C, S, Si and H), rev-vdW-DF2 was off by a mean 0.29 eV (23% of their mean size), and by 56% in the changes between them, which missed our mark. The first figure is 25% in RPBE, 25% in BEEF-vdW and 30% in r²SCAN+rVV10. Those on a lattice site were off by 0.70 eV (50%) and 0.75 eV (79%), against measurements that we had marked beforehand as weak.", "In random samples, the differences between a case's states and tops moved by a mean 0.01 eV (1% of their mean size) and at most 0.10 eV, in 174 cases, with two more k-points each way in rev-vdW-DF2. Lone atoms' formation energies then moved by a mean 0.01 eV (1% of their mean size) and at most 0.14 eV, in 171 cases. The Bader charges' grid wasn't tested.", "Our DFT code, a second code with its own datasets, differed on the energies between states and tops by a mean 0.02 eV (1% of their mean size) and at most 0.14 eV, in 122 cases, and in r²SCAN+rVV10 by a mean 0.02 eV (1% of their mean size) and at most 0.15 eV, in 122 cases. It didn't repeat the formation energies.", "On lattice sites, a larger slab moved those differences in rev-vdW-DF2 by a mean 0.11 eV (13% of their mean size) and at most 0.53 eV, in 18 cases, and the formation energies by a mean 0.09 eV (5% of their mean size) and at most 0.59 eV, in 20 cases.", "Between the atoms, a larger slab moved those differences in rev-vdW-DF2 by a mean 0.08 eV (4% of their mean size) and at most 0.37 eV, in 9 cases, and the formation energies by a mean 0.05 eV (4% of their mean size) and at most 0.20 eV, in 9 cases.", "With three times the starts, on the same potential, 1 of 119 states and 1 of 15 tops were new or over 0.05 eV lower."], "sites": [{"site_under_the_outermost_atoms_Å": 0.0, "the_guest_lies": "in the site", "formation_energy_eV": {"rev-vdW-DF2": -1.93, "RPBE": -1.6, "BEEF-vdW": -1.72, "r²SCAN+rVV10": -1.6, "range": "0.33 eV, 19% of their mean size", "signs": "agree"}, "energy_over_that_at_4.0_Å_eV": {"rev-vdW-DF2": -0.89, "RPBE": -0.75, "BEEF-vdW": -0.7, "r²SCAN+rVV10": -1.0, "range": "0.30 eV, 36% of their mean size", "signs": "agree"}, "in_rev-vdW-DF2": {"move_off_the_site_Å": 0.57, "height_over_the_clean_face's_outermost_atoms_Å": 0.57, "nearest_neighbours_Å": {"Ni": [2.57, 2.57, 2.57, 2.57, 2.57, 2.57, 2.89, 2.89, 2.89]}, "bader_charge_e": 1.37, "largest_move_of_a_film_atom_Å": 0.04, "change_of_the_cell's_moment_μB": -2.7, "it_and_its_neighbours_Å": "Sc 0.00 0.00 0.57; Ni 1.26 -2.16 -0.01; Ni -1.26 -2.16 -0.01; Ni -2.50 -0.01 -0.01; Ni 2.50 -0.01 -0.01; Ni 1.24 2.17 -0.01; Ni -1.25 2.17 -0.01; Ni -1.22 0.70 -1.96; Ni 1.22 0.70 -1.96; Ni 0.00 -1.41 -1.96"}}, {"site_under_the_outermost_atoms_Å": 2.0, "the_guest_lies": "in the site", "formation_energy_eV": {"rev-vdW-DF2": -1.31, "RPBE": -1.11, "BEEF-vdW": -1.28, "r²SCAN+rVV10": -0.84, "range": "0.47 eV, 41% of their mean size", "signs": "agree"}, "energy_over_that_at_4.0_Å_eV": {"rev-vdW-DF2": -0.28, "RPBE": -0.26, "BEEF-vdW": -0.26, "r²SCAN+rVV10": -0.25, "range": "0.03 eV, 11% of their mean size", "signs": "agree"}, "in_rev-vdW-DF2": {"move_off_the_site_Å": 0.13, "height_over_the_clean_face's_outermost_atoms_Å": -1.87, "nearest_neighbours_Å": {"Ni": [2.5, 2.5, 2.5, 2.5, 2.5, 2.5, 2.52, 2.52, 2.52, 2.61, 2.61, 2.61]}, "bader_charge_e": 1.33, "largest_move_of_a_film_atom_Å": 0.19, "change_of_the_cell's_moment_μB": -3.2, "it_and_its_neighbours_Å": "Sc 0.00 0.00 -1.87; Ni 1.25 -2.16 -1.97; Ni 2.50 0.00 -1.97; Ni -1.25 -2.16 -1.97; Ni 1.25 2.17 -1.97; Ni -2.50 0.00 -1.97; Ni -1.25 2.17 -1.97; Ni 0.00 1.47 0.18; Ni -1.27 -0.73 0.18; Ni 1.27 -0.73 0.18; Ni -1.25 0.72 -4.04; Ni 1.25 0.72 -4.03; Ni 0.00 -1.45 -4.03"}}, {"site_under_the_outermost_atoms_Å": 4.0, "the_guest_lies": "in the site", "formation_energy_eV": {"rev-vdW-DF2": -1.03, "RPBE": -0.85, "BEEF-vdW": -1.02, "r²SCAN+rVV10": -0.6, "range": "0.43 eV, 49% of their mean size", "signs": "agree"}, "in_rev-vdW-DF2": {"move_off_the_site_Å": 0.07, "height_over_the_clean_face's_outermost_atoms_Å": -3.94, "nearest_neighbours_Å": {"Ni": [2.5, 2.5, 2.51, 2.51, 2.51, 2.51, 2.55, 2.55, 2.55, 2.56, 2.56, 2.56]}, "bader_charge_e": 1.32, "largest_move_of_a_film_atom_Å": 0.14, "change_of_the_cell's_moment_μB": -3.0, "it_and_its_neighbours_Å": "Sc 0.00 0.00 -3.94; Ni -1.26 -2.17 -3.96; Ni 1.26 -2.17 -3.96; Ni -2.50 0.00 -3.96; Ni 2.51 0.00 -3.96; Ni 1.25 2.17 -3.96; Ni -1.25 2.17 -3.96; Ni -1.27 -0.73 -1.86; Ni 1.27 -0.73 -1.86; Ni 0.00 1.46 -1.86; Ni 0.00 -1.45 -6.05; Ni -1.26 0.73 -6.05; Ni 1.26 0.73 -6.05"}}], "run_times": ["rev-vdW-DF2 single points on a crystal at several volumes in VASP, 2 runs (1 to 2 atoms): 356 to 442 s each on 16 vCPUs (AMD EPYC).", "RPBE single points on a crystal at several volumes in VASP, 2 runs (1 to 2 atoms): 41 to 56 s each on 16 vCPUs (AMD EPYC).", "BEEF-vdW single points on a crystal at several volumes in VASP, 2 runs (1 to 2 atoms): 380 to 589 s each on 16 vCPUs (AMD EPYC).", "r²SCAN+rVV10 single points on a crystal at several volumes in VASP, 2 runs (1 to 2 atoms): 106 to 231 s each on 16 vCPUs (AMD EPYC).", "a search with the learned potential PET-MAD, 4 runs (54 atoms): 63 to 65 s each on 16 vCPUs (AMD EPYC).", "rev-vdW-DF2 relaxation of a slab in VASP, with the learned potential PET-MAD choosing the steps, 5 runs (54 atoms): 1,543 to 2,102 s each on 16 vCPUs (AMD EPYC, Intel Xeon).", "rev-vdW-DF2 single point on a slab in VASP, with Bader's charges by critic2, 4 runs (54 atoms): 2,021 to 4,289 s each on 16 vCPUs (AMD EPYC).", "RPBE, BEEF-vdW and r²SCAN+rVV10 single points on a slab in VASP, 4 runs (54 atoms): 7,571 to 17,862 s each on 16 vCPUs (AMD EPYC, Intel Xeon)."]}